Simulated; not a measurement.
{"formula": "Ra2CaC6O6N6", "space_group": "R-3", "property": "relaxed structure and formation energy", "method": {"name": "r²SCAN", "program": "dft", "known_error": "On compounds other than oxides and halides in our tests, it missed measured formation enthalpies by 0.06 eV per atom and volumes by 1.6% on average."}, "notes": ["A learned potential took the relaxation's first steps, and DFT finished it. No distortion of lower symmetry was looked for, except any that an order of spins or orbitals brings, so the crystal may be unstable against one.", "The values with spin–orbit coupling rest on a further run, with no atom moved. All the others leave it out.", "The hull is built from a list of measured and predicted phases of these elements, in the same method. Most of those were relaxed by a learned potential and then loosely by DFT, which in a few left the potential's cell as it was.", "The formation energy is relative to bcc Ra, fcc Ca, graphite, O₂ molecules and N₂ molecules.", "Our list of phases has no other structure of this formula, so none was compared.", "Nearly all the compounds of Ra from which the hull is built are copies of like elements' compounds, so a missing competing phase is likelier than usual.", "Radium has no stable isotope, so this crystal is radioactive.", "The gap in r²SCAN is typically 20 to 30% too narrow, by our tests."], "structure": {"cell": {"a": 7.19, "c": 18.039}, "sites": [["Ra", "6c", 0, 0, 0.2155], ["Ca", "3a", 0, 0, 0], ["C", "18f", 0.0512, 0.2046, 0.586], ["O", "18f", 0.0287, 0.7645, 0.0835], ["N", "18f", 0.0525, 0.2119, 0.413]], "relaxed_in": "r²SCAN", "before_relaxation": {"source": "a guess, made by putting other elements into another crystal's structure, with its cell estimated from like compounds, by learned potentials and a fit to DFT's volumes", "space_group": "R-3", "cell": {"a": 7.152, "c": 18.237}, "sites": [["Ra", "6c", 0, 0, 0.2135], ["Ca", "3a", 0, 0, 0], ["C", "18f", 0.0462, 0.2042, 0.5867], ["O", "18f", 0.0198, 0.7555, 0.0822], ["N", "18f", 0.0474, 0.2113, 0.4123]]}}, "values": {"formation_energy_eV_per_atom": -1.357, "energy_above_hull_meV_per_atom": 0, "cohesive_energy_eV_per_atom": 5.95, "band_gap_eV": 5.12, "gap_is_direct": false, "least_direct_gap_eV": 5.16, "density_g_per_cm3": 4.59, "volume_Å3_per_atom": 12.82, "magnetic_order": "none", "formation_energy_with_spin_orbit_eV_per_atom": -1.356, "band_gap_with_spin_orbit_eV": 5.11, "least_direct_gap_with_spin_orbit_eV": 5.15, "dimensions_of_bonding": 3, "is_polar": false, "nearest_neighbours_Å": {"C–O": 1.29, "C–N": 1.35, "Ca–O": 2.35, "Ra–N": 2.94}, "neighbours": {"Ra": "3 N at 2.94 Å and 6 O (3 at 2.95 and 3 at 2.99 Å) [3 more N at 3.82 Å]", "Ca": "6 O at 2.35 Å [CaO₆ octahedron, angles 83 to 97°]", "C": "1 O at 1.29 Å and 2 N at 1.35 Å", "O": "1 C at 1.29 Å, 1 Ca at 2.35 Å and 2 Ra at 2.95 and 2.99 Å", "N": "2 C at 1.35 Å (116° apart) and 1 Ra at 2.94 Å"}, "shortest_distances_of_other_pairs_Å": {"Ra–Ca": 3.89}, "lowest_mixture_of_other_formulas": [{"formula": "RaC2O2N2", "space_group": "R-3c", "share_of_atoms": 0.5, "formation_energy_eV_per_atom": -1.325, "structure_is_by_analogy": true}, {"formula": "RaCa(CO3)2", "space_group": "P2_1/m", "share_of_atoms": 0.238, "formation_energy_eV_per_atom": -2.417, "structure_is_by_analogy": true}, {"formula": "N2", "space_group": "Pa-3", "share_of_atoms": 0.095, "formation_energy_eV_per_atom": -0.016, "structure_is_from": "the Materials Project"}, {"formula": "CaCN2", "space_group": "R-3m", "share_of_atoms": 0.095, "formation_energy_eV_per_atom": -1.025, "structure_is_from": "the Materials Project"}, {"formula": "C", "share_of_atoms": 0.071}], "energy_above_that_mixture_meV_per_atom": -20}, "notes_on_the_results": {"notes": ["Through its 6 O and 3 N, Ra shares a face with 1 Ca, edges with 3 Ra and 3 C, and corners with 3 Ca and 6 C. Through its 6 O, Ca shares faces with 2 Ra, and corners with 6 Ra and 6 C. Through its 1 O and 2 N, C shares an edge with 1 Ra, and corners with 2 Ra, 1 Ca and 2 C (C–N–C 116°).", "The relaxed crystal is itself among the listed phases, one built by analogy with a form of Ba₂CaC₆O₆N₆.", "No moments survive from a start with parallel spins.", "The band gap is indirect, from a point near k = (0.61, −0.32, 0.94) to the zone-boundary point k = (0, 0.5, 1). At their nearest, the two edges' k-points lie 0.25 Å⁻¹ apart. The least direct gap lies at a point near k = (0.17, 0.37, 1.13). Here k is in the reciprocal axes of the conventional cell."]}, "run_times": {"relaxation_and_ground_state": ["The learned potential PET-MAD, first guess at the structure, which DFT may not use (21 atoms): 14 s on 4 vCPUs (Intel Xeon).", "r²SCAN single point, 2 runs (21 atoms): 19 s (3×3×3 k-mesh) and 36 s (50 k-points, spin-polarised) on 4 vCPUs (Intel Xeon).", "r²SCAN single point (21 atoms, 162 k-points): 5 s on 16 vCPUs (AMD EPYC).", "r²SCAN relaxation (21 atoms, 50 k-points, 9 steps): 39 s on 16 vCPUs (Intel Xeon).", "r²SCAN single point with band energies, 2 runs (21 atoms, 50 k-points): 7 s (bands at 37 k-points) and 12 s (bands at 42 k-points) on 16 vCPUs.", "r²SCAN single point with band energies (21 atoms, 50 k-points, bands at 15 k-points): 25 s on 4 vCPUs (Intel Xeon).", "r²SCAN+SOC single point with band energies (21 atoms, 3×3×3 k-mesh, bands at 11 k-points): 36 s on 16 vCPUs (Intel Xeon).", "Together these used 33 vCPU-minutes."]}}